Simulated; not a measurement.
{"reaction": "Sb(NEt2)3 → SbH(NEt2)2 + EtN=CHMe", "what": "β-Hydride elimination from NEt2 in tris(diethylamido)antimony, in the gas", "ligands": {"NEt2": "diethylamido"}, "about": "Each species is calculated as one uncharged molecule in vacuum, in its lowest form found, whatever its form in a real solid, liquid or vapour. Molecules are chosen to fill series, and some have never been made.", "series": ["β-Hydride elimination from NEt2 in M(NEt2)3, in the gas", "β-Hydride elimination from X in SbX3, in the gas"], "method": {"program": "The DFT code, in Gaussian basis sets, with all electrons and scalar relativity (X2C).", "structures": "Shapes, conformers and spins were searched with the learned potential OrbMol-v2. The lowest few of each spin were then relaxed in PBE0-D3(BJ), which also gave the harmonic vibrations. That used x2c-TZVPPall on C and H, and the energies' basis on other atoms.", "energies": "Single points on those structures, each with a search for lower electronic states, in x2c-TZVPPall (quadruple zeta from K on) with added diffuse functions, and with no counterpoise correction. Open shells are unrestricted, and so is a singlet where that lowers it. Each species has the spin that is lowest in ωB97M-V, which is the main method. ωB97M(2) is a double hybrid.", "CCSD(T)": "On restricted Hartree–Fock orbitals, in x2c-TZVPPall, plus MP2's change on going to x2c-QZVPPall with added diffuse functions. Hf to Hg instead have cc-pwCVTZ-PP and cc-pwCVQZ-PP, with core potentials. The valence is correlated, with any shells just under it, and the rest is frozen. It isn't extrapolated to a complete basis.", "thermal_terms": "An ideal gas at 1 bar, of rigid rotors with PBE0-D3(BJ)'s unscaled harmonic vibrations. The entropy of modes under about 100 cm⁻¹ is damped by Grimme's formula. Only one conformer counts, so entropies and free energies of floppy molecules are rough. All the methods share these terms, and the spin–orbit shift.", "charges_and_bond_orders": "Intrinsic charges and spin populations come from the DFT code's own form of intrinsic atomic orbitals, and bond orders are Wiberg–Mayer indices in similar orbitals.", "spin_orbit_coupling": "Its shift is that of self-consistent two-component PBE0, in a triple-zeta basis with spin–orbit core potentials on heavy atoms. A light degenerate radical has its first-order lowering instead, and a free F, Cl or Br atom has its hydride's shift plus that lowering (an atom's from the DFT code's built-in PBE atom)."}, "check_against_measurements": "This kind of step is unchecked, as the check had no such case. On 16 measured enthalpies of reductive elimination (of H2, CH4, SiH4 or a halogen, mostly from groups 13 and 14), ωB97M-V is off by a mean of 11 kJ/mol (3.7%), and passes the marks that were set beforehand.", "check_of_the_search": "Of 139 random reactions that were searched again, with 2.5 times the effort and other random starts, 0 of 263 species and 2 of 32 saddles came out over 4 kJ/mol lower. The largest fall in a barrier was 41 kJ/mol (13%). The reaction enthalpies moved by a mean of 0.1 kJ/mol (0.04%). That leaves out 1 whose repeat hadn't ended.", "products_less_reactants": {"enthalpy_at_298_K_kJ_per_mol": {"ωB97M-V": 88.6, "PBE0-D3(BJ)": 93.7, "r²SCAN-D4": 87.5, "ωB97M(2)": 90.7, "CCSD(T)": 89.2}, "agreement": "The 5 values agree on its sign. They span 6 kJ/mol, or 7% of ωB97M-V's.", "its_parts_kJ_per_mol": {"ωB97M-V electronic energy": 106.8, "spin–orbit shift": -0.2, "PBE0-D3(BJ) zero-point energy": -18.6, "heating to 298 K": 0.5}, "PBE0-D3(BJ)_entropy_at_298_K_J_per_mol_K": 203, "ωB97M-V_Gibbs_energy_at_1_bar_kJ_per_mol": {"298 K": 28, "500 K": -15, "700 K": -59}, "D3(BJ)_dispersion's_part_of_PBE0's_value_kJ_per_mol": 30.4}, "barrier": {"path": "One step, in the reactant's spin, in which a hydrogen moves from the ligand's β carbon to the centre, through a four-membered ring. No other mechanism was searched, and one may be faster.", "search": "It's the lowest found in 48 tries with the learned potential OrbMol-v2, refined in PBE0-D3(BJ). It was followed downhill to both sides in PBE0-D3(BJ) too.", "check_against_measurements": "This reaction counts as unchecked, as the check had too few cases like it. A check on 9 measured activation energies (of β-hydride elimination from alkyls of B, Al and Ga, and of the decay of SiH4, Si2H6 and GeH4) missed its marks, as only 5 gave a saddle in PBE0. With ωB97M-V added for such saddles, 9 of the same cases give one, and ωB97M-V is off by a mean of 10 kJ/mol (6.3%), and most on Si2H6, whose saddle lies under its products. Its changes between like molecules are 83% off, and too few are clear for a verdict.", "from_the_separate_reactants_to_the_saddle_without_tunnelling": {"enthalpy_at_298_K_kJ_per_mol": {"ωB97M-V": 252.3, "PBE0-D3(BJ)": 241.2, "r²SCAN-D4": 223.5, "ωB97M(2)": 253.7, "CCSD(T)": 250.1}, "agreement": "The 5 values agree on its sign. They span 30 kJ/mol, or 12% of ωB97M-V's.", "its_parts_kJ_per_mol": {"ωB97M-V electronic energy": 271.9, "spin–orbit shift": 0.0, "PBE0-D3(BJ) zero-point energy": -18.7, "heating to 298 K": -0.9}, "PBE0-D3(BJ)_entropy_at_298_K_J_per_mol_K": -7, "ωB97M-V_Gibbs_energy_at_1_bar_kJ_per_mol": {"298 K": 254, "500 K": 254, "700 K": 254}, "D3(BJ)_dispersion's_part_of_PBE0's_value_kJ_per_mol": -1.5}, "saddle_in_PBE0-D3(BJ)": {"imaginary_wavenumber_cm⁻¹": 530, "breaking": [{"bond": "C–H", "length_Å": 1.933, "order": 0.18}, {"bond": "Sb–N", "length_Å": 2.368, "order": 0.4}], "forming": [{"bond": "Sb–H", "length_Å": 1.998, "order": 0.47}], "moving_hydrogen's_intrinsic_charge_e": -0.32, "centre's_intrinsic_charge_e": 1.03, "atoms_Å": "Sb 0.000 0.000 0.000; C 3.564 1.185 2.184; C 2.647 1.369 0.982; N 2.002 0.149 0.541; C 2.885 -0.794 -0.111; C 3.370 -0.377 -1.496; H 3.016 0.784 3.039; H 4.389 0.504 1.967; H 4.001 2.142 2.480; H 1.874 2.100 1.220; H 3.235 1.815 0.165; H 3.759 -0.990 0.526; H 2.360 -1.749 -0.198; H 2.526 -0.240 -2.175; H 3.930 0.559 -1.464; H 4.027 -1.141 -1.920; C -1.769 -3.344 1.613; C -0.935 -2.556 0.669; N 0.306 -2.197 0.829; C 0.957 -2.347 2.115; C 1.497 -3.750 2.331; H -2.823 -3.136 1.435; H -1.531 -3.135 2.655; H -1.601 -4.412 1.437; H -1.317 -2.495 -0.347; H -1.716 -0.787 0.653; H 0.284 -2.066 2.937; H 1.777 -1.627 2.135; H 2.178 -4.020 1.523; H 0.701 -4.495 2.363; H 2.046 -3.803 3.273; C -1.099 0.637 3.624; C -0.059 1.314 2.740; N -0.431 1.468 1.344; C -1.741 2.043 1.117; C -1.832 3.487 1.578; H -1.982 1.260 3.774; H -1.430 -0.305 3.183; H -0.672 0.430 4.608; H 0.863 0.733 2.772; H 0.191 2.296 3.165; H -2.538 1.449 1.588; H -1.947 2.007 0.041; H -1.066 4.096 1.093; H -2.812 3.903 1.336; H -1.696 3.573 2.658"}}, "rates": {"method": "Transition-state theory for this one path, with no tunnelling or recrossing. It's capped where the step or its reverse would outrun the collisions of hard spheres 5 Å across. It's the forward rate alone, in the high-pressure limit, so a small molecule at a reactor's pressure can be far slower, and a surface far faster. The rates aren't checked against measurements, and an error of 10 kJ/mol changes one 8-fold at 300 °C. The methods share their entropies, whose error can be tenfold too, and isn't in the spread.", "200 °C": {"log10_of_the_rate_per_s": {"ωB97M-V": -15.1, "PBE0-D3(BJ)": -13.9, "r²SCAN-D4": -11.9, "ωB97M(2)": -15.2, "CCSD(T)": -14.8}, "spread_across_methods_in_powers_of_ten": 3.3, "in_ωB97M-V": {"set_by": "the saddle", "ΔH_kJ_per_mol": 253, "log10_of_the_prefactor_of_exp(−ΔH/RT)_per_s": 12.8}}, "300 °C": {"log10_of_the_rate_per_s": {"ωB97M-V": -10.1, "PBE0-D3(BJ)": -9.1, "r²SCAN-D4": -7.4, "ωB97M(2)": -10.2, "CCSD(T)": -9.9}, "spread_across_methods_in_powers_of_ten": 2.8, "in_ωB97M-V": {"set_by": "the saddle", "ΔH_kJ_per_mol": 253, "log10_of_the_prefactor_of_exp(−ΔH/RT)_per_s": 13.0}}, "400 °C": {"log10_of_the_rate_per_s": {"ωB97M-V": -6.5, "PBE0-D3(BJ)": -5.7, "r²SCAN-D4": -4.3, "ωB97M(2)": -6.6, "CCSD(T)": -6.4}, "spread_across_methods_in_powers_of_ten": 2.3, "in_ωB97M-V": {"set_by": "the saddle", "ΔH_kJ_per_mol": 253, "log10_of_the_prefactor_of_exp(−ΔH/RT)_per_s": 13.1}}}, "species": [{"species": "Sb(NEt2)3", "name": "tris(diethylamido)antimony", "formula": "C12H30N3Sb", "spin": "singlet", "starts_relaxed": {"by the learned potential": 52, "by DFT, until clearly higher": 2}, "in_PBE0-D3(BJ)": {"bonds_to_the_centre": [{"ligand": "NEt2", "count": 1, "distances_Å": {"Sb–N": 2.041}, "bond_order": 0.8, "relaxed_force_constant_N_per_m": 249, "ligand's_intrinsic_charge_e": -0.36}, {"ligand": "NEt2", "count": 1, "distances_Å": {"Sb–N": 2.028}, "bond_order": 0.84, "relaxed_force_constant_N_per_m": 259, "ligand's_intrinsic_charge_e": -0.36}, {"ligand": "NEt2", "count": 1, "distances_Å": {"Sb–N": 2.017}, "bond_order": 0.84, "relaxed_force_constant_N_per_m": 286, "ligand's_intrinsic_charge_e": -0.36}], "angles_degrees": {"N–Sb–N": [92, 93, 106]}, "centre's_charge_e": {"intrinsic": 1.09, "Bader": 1.61}, "dipole_moment_D": 0.22, "highest_filled_level_eV": -5.71, "orbital_gap_eV": 5.48, "zero_point_energy_kJ_per_mol": 1093.8, "entropy_at_298_K_J_per_mol_K": 663, "strongest_harmonic_infrared_bands_[cm⁻¹,km/mol]": [[1038, 212], [2973, 130], [3045, 199], [3119, 220], [3126, 150]], "atoms_Å": "Sb 0.000 0.000 0.000; C 3.561 1.702 1.700; C 2.441 1.600 0.677; N 1.963 0.241 0.503; C 2.901 -0.680 -0.112; C 3.368 -0.317 -1.516; H 3.244 1.286 2.658; H 4.457 1.166 1.379; H 3.841 2.746 1.852; H 1.598 2.206 1.016; H 2.780 2.049 -0.269; H 3.776 -0.790 0.540; H 2.425 -1.664 -0.139; H 2.520 -0.230 -2.200; H 3.911 0.629 -1.535; H 4.037 -1.088 -1.905; C -2.331 -2.674 1.250; C -1.146 -2.705 0.294; N -0.007 -1.905 0.695; C 0.663 -2.305 1.914; C 1.297 -3.685 1.830; H -3.154 -3.280 0.864; H -2.691 -1.651 1.385; H -2.066 -3.067 2.234; H -0.832 -3.745 0.139; H -1.476 -2.351 -0.689; H -0.013 -2.278 2.781; H 1.444 -1.567 2.112; H 1.982 -3.746 0.982; H 0.551 -4.474 1.719; H 1.861 -3.895 2.742; C -1.093 0.438 3.863; C -0.136 1.075 2.866; N -0.645 1.162 1.517; C -1.798 2.006 1.299; C -1.526 3.490 1.497; H -2.003 1.028 3.988; H -1.384 -0.561 3.533; H -0.621 0.352 4.843; H 0.792 0.499 2.832; H 0.149 2.072 3.231; H -2.638 1.706 1.943; H -2.147 1.847 0.273; H -0.731 3.827 0.829; H -2.424 4.076 1.289; H -1.221 3.710 2.522"}}, {"species": "SbH(NEt2)2", "name": "bis(diethylamido)hydridoantimony", "formula": "C8H21N2Sb", "spin": "singlet", "starts_relaxed": {"by the learned potential": 52, "by DFT, until clearly higher": 3}, "in_PBE0-D3(BJ)": {"bonds_to_the_centre": [{"ligand": "H", "count": 1, "distances_Å": {"Sb–H": 1.716}, "bond_order": 0.92, "relaxed_force_constant_N_per_m": 218, "ligand's_intrinsic_charge_e": -0.14}, {"ligand": "NEt2", "count": 2, "distances_Å": {"Sb–N": 2.027}, "bond_order": 0.84, "relaxed_force_constant_N_per_m": 262, "ligand's_intrinsic_charge_e": -0.36}], "angles_degrees": {"H–Sb–N": [91], "N–Sb–N": [108]}, "centre's_charge_e": {"intrinsic": 0.85, "Bader": 1.43}, "dipole_moment_D": 0.78, "highest_filled_level_eV": -5.77, "orbital_gap_eV": 5.31, "zero_point_energy_kJ_per_mol": 747.3, "entropy_at_298_K_J_per_mol_K": 535, "strongest_harmonic_infrared_bands_[cm⁻¹,km/mol]": [[1230, 139], [1402, 98], [1931, 168], [3046, 89], [3120, 151]], "atoms_Å": "Sb 0.000 0.000 0.000; H 0.567 -0.452 -1.555; C -3.555 -0.296 1.067; C -2.472 -1.361 0.944; N -1.604 -1.222 -0.207; C -2.188 -1.576 -1.484; C -2.336 -3.078 -1.677; H -4.212 -0.287 0.195; H -3.111 0.698 1.160; H -4.177 -0.475 1.948; H -2.939 -2.353 0.931; H -1.852 -1.341 1.847; H -1.549 -1.181 -2.277; H -3.167 -1.096 -1.625; H -2.990 -3.520 -0.923; H -1.363 -3.567 -1.608; H -2.769 -3.297 -2.656; C -0.281 4.212 0.022; C -0.858 2.838 0.321; N -0.520 1.839 -0.673; C -1.036 2.065 -2.007; C -2.554 2.097 -2.122; H 0.802 4.154 -0.100; H -0.702 4.641 -0.889; H -0.503 4.901 0.840; H -0.469 2.498 1.286; H -1.947 2.931 0.456; H -0.631 3.007 -2.401; H -0.641 1.279 -2.655; H -2.983 2.927 -1.557; H -2.992 1.172 -1.745; H -2.854 2.220 -3.165"}}, {"species": "EtN=CHMe", "name": "N-ethylethanimine", "formula": "C4H9N", "smiles": "CC=NCC", "spin": "singlet"}], "run_times": ["search over shapes, conformers and spins, with the learned potential OrbMol-v2, 3 runs (14 to 46 atoms): 39 to 1,111 s each on 4 vCPUs (AMD EPYC).", "PBE0-D3(BJ) relaxations and vibrations, in the DFT code, 2 runs (32 to 46 atoms): 496 to 776 s each on 16 vCPUs (AMD EPYC).", "single points in four functionals, with PBE0's charges and bond orders, in the DFT code, 3 runs (32 to 46 atoms): 191 to 472 s each on 16 vCPUs (AMD EPYC).", "PBE0-D3(BJ) relaxations and vibrations, in the DFT code (14 atoms): 23 s on 4 vCPUs (AMD EPYC).", "single points in four functionals, with PBE0's charges and bond orders, in the DFT code (14 atoms): 47 s on 4 vCPUs (AMD EPYC).", "PBE0 single points without and with spin–orbit coupling, in the DFT code, 2 runs (46 atoms): 33 to 54 s each on 16 vCPUs (AMD EPYC).", "CCSD(T) in a triple-zeta basis, and MP2 in a quadruple-zeta one, in the DFT code, 3 runs (32 to 46 atoms): 65 to 235 s each on one H200.", "PBE0 single points without and with spin–orbit coupling, in the DFT code (32 atoms): 54 s on 8 vCPUs (AMD EPYC).", "PBE0 single points without and with spin–orbit coupling, in the DFT code (14 atoms): 5 s on 4 vCPUs (AMD EPYC).", "CCSD(T) in a triple-zeta basis, and MP2 in a quadruple-zeta one, in the DFT code (14 atoms): 19 s on 16 vCPUs (AMD EPYC).", "search for the saddle point, with the learned potential OrbMol-v2 (46 atoms): 3,126 s on 4 vCPUs (AMD EPYC).", "PBE0-D3(BJ) saddle search and vibrations, in the DFT code (46 atoms): 1,871 s on 16 vCPUs (AMD EPYC)."]}